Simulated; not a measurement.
{"formula": "LiMnBO3", "space_group": "P-6", "property": "magnetic ground state among collinear orders", "method": {"name": "r²SCAN+U (U = 1.7 eV on Mn)", "program": "dft", "known_error": "On oxides and halides with a U in our tests, it told rightly whether a magnet has a net moment or is an antiferromagnet in 158 of 184, missed measured ordered moments by 0.3 μB on average, and gave an order to 10 of 11 that really have none. Its competing phases and elements may have used one too. Put on one zero, their energies agreed within 0.13 meV per atom in nine of ten, but about one magnetic run in fifty ended in another state."}, "notes": ["The moments are spins alone, and a site's is that within a sphere whose radius is about 0.4 of its atom's shortest bond.", "In our tests on oxides of divalent Mn or Ni, the gap in r²SCAN with a U was mostly too narrow, by up to 1.8 eV."], "caution": "Some of these results are doubtful; see the notes after them.", "structure": {"cell": {"a": 8.17, "c": 3.132}, "sites": [["Li", "3j", 0.3666, 0.049, 0], ["Mn", "3k", 0.0369, 0.6927, 0.5], ["B", "1a", 0, 0, 0], ["B", "1c", "1/3", "2/3", 0], ["B", "1f", "2/3", "1/3", 0.5], ["O", "3j", 0.0894, 0.8949, 0], ["O", "3j", 0.1388, 0.5833, 0], ["O", "3k", 0.4724, 0.2165, 0.5]], "relaxed_in": "r²SCAN+U (U = 1.7 eV on Mn)", "starting_structure": "a measured one from the Crystallography Open Database"}, "values": {"magnetic_order": "antiferromagnetic", "kind_of_order_is_decided_in_this_method": true, "net_moment_μB_per_formula_unit": 0.0, "site_moments_μB": {"Mn": [4.14, -4.14]}, "list_of_orders": [{"order": "the ground state's order (spins opposed in all of the Mn–Mn pairs at 3.15 Å, none at 4.38 Å, 2/3 at 4.62 Å and 2/3 at 5.17 Å)", "energy_meV_per_magnetic_atom": -13.9}, {"order": "spins opposed in all of the Mn–Mn pairs at 3.15 Å, none at 4.38 Å, none at 4.62 Å and none at 5.17 Å", "energy_meV_per_magnetic_atom": -12.7}, {"order": "spins opposed in all of the Mn–Mn pairs at 3.15 Å, 2/3 at 4.38 Å, none at 4.62 Å and 2/3 at 5.17 Å", "energy_meV_per_magnetic_atom": -11.4}, {"order": "spins opposed in all of the Mn–Mn pairs at 3.15 Å, 2/3 at 4.38 Å, 2/3 at 4.62 Å and none at 5.17 Å", "energy_meV_per_magnetic_atom": -11.0}, {"order": "parallel spins", "energy_meV_per_magnetic_atom": 0}]}, "measured": ["The measured magnetic order is antiferromagnetic, in a chiral pattern with a √3a, 2c magnetic cell, by neutron diffraction, at low temperature (Li et al., Physical Review B, 2002).", "A real order can be non-collinear, or repeat over a longer distance than any of the few arrangements that are calculated."], "ground_state": {"method": "r²SCAN+U", "program": "dft", "energy_above_hull_meV_per_atom": 0}, "notes_on_the_results": {"notes": ["By their coarse meshes of k-points, the list's energies can be several meV off.", "Spins are opposed in all of the Mn–Mn pairs at 3.13 Å and in none at 4.39 Å.", "This is the lowest state found from nine collinear starts. The list's distances and energies, per Mn, are from rougher runs with fewer k-points, on the structure relaxed from parallel spins. With the two compared states relaxed and with the full k-points, this state lies 14.5 meV per Mn below parallel spins. The list leaves out further states, from −4.4 up."]}}